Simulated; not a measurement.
{"formula": "SrGe2VO7", "space_group": "C2", "property": "a calculation that gave no result", "of": {"calculation": "magnetocrystalline anisotropy", "settings": {"functional": "r2SCAN", "self-consistent": false}}, "method": {"name": "magnetocrystalline anisotropy, for the crystal as relaxed in r²SCAN+U (U = 1 eV on V)", "program": "dft"}, "notes": ["The remaining notes are on the crystal's structure and ground state.", "r²SCAN+U can choose the wrong magnetic order, or give one to a crystal that really has none.", "A U can give moments to a compound with one d electron that really has none, as it does the metal SrVO₃, and VO₂, whose ions really pair."], "structure": {"cell": {"a": 6.956, "b": 8.47, "c": 4.741, "beta": 97.71}, "sites": [["Sr", "2a", 0, 0, 0], ["Ge", "4c", 0.2227, 0.2634, 0.4343], ["V", "2a", 0, 0.5861, 0], ["O", "2b", 0, 0.1712, 0.5], ["O", "4c", 0.1229, 0.7694, 0.2512], ["O", "4c", 0.1724, 0.4335, 0.2325], ["O", "4c", 0.195, 0.6127, 0.7823]], "relaxed_in": "r²SCAN+U (U = 1 eV on V)", "starting_structure": "a calculated one from the Alexandria database"}, "ground_state": {"method": "r²SCAN+U", "program": "dft", "energy_above_hull_meV_per_atom": 76, "magnetic_order": "ferromagnetic"}, "notes_on_the_results": {"notes": ["The anisotropy is not settled, since second variation couldn't be solved, and self-consistent runs alone aren't made for an order of so low a symmetry. The finest k-mesh has 75 points, with a smearing of 0.05 eV."]}, "run_times": {"this_calculation": ["r²SCAN single point with force-theorem magnetic anisotropy, stopped by an error (11 atoms, 75 k-points, spin-polarised): 12 s on 16 vCPUs (AMD EPYC).", "r²SCAN single point (11 atoms, 75 k-points, spin-polarised): 34 s on 4 vCPUs (AMD EPYC).", "pymatgen, Ewald sums of magnetic dipoles: 1 s on 4 vCPUs (AMD EPYC).", "Together these used 5.5 vCPU-minutes."]}}